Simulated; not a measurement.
{"formula": "Hf6N", "space_group": "P-31m", "property": "Raman spectrum", "method": {"name": "harmonic modes at Γ, from force constants by perturbation theory in r²SCAN", "program": "The DFT code, with our own scripts for the modes and their symmetries", "known_error": "In our tests on 8 metals, half of 23 measured Raman lines were met within 2.1%, but three were 13 to 15% off."}, "notes": ["Only a few kinds of bond are examined in naming a mode's motion, so it may also stretch others.", "The lines' areas aren't calculated.", "The k-points can move a metal's low modes far: in our tests a denser mesh raised one by half in one metal, and made a large imaginary one real in another.", "The values leave out spin–orbit coupling."], "caution": "Some of these results are doubtful; see the notes after them.", "structure": {"cell": {"a": 5.569, "c": 5.122}, "sites": [["Hf", "6k", 0.327, 0, 0.2535], ["N", "1a", 0, 0, 0]], "relaxed_in": "r²SCAN", "starting_structure": "a calculated one, made by putting other elements into a structure from the Materials Project or the Crystallography Open Database and relaxing it with the learned potential PET-OMat"}, "values": {"lines_allowed_by_symmetry": 5, "strongest_line_cm-1": null, "strongest_line_percent_of_area": null, "strongest_line_efficiency_1e-9_per_cm_per_sr": null, "total_efficiency_1e-9_per_cm_per_sr": null, "lines": [{"frequency_cm-1": 97, "symmetry": "Eg", "kinetic_energy_and_motion": "Hf 100%; turns Hf₆N groups"}, {"frequency_cm-1": 103, "symmetry": "Eg", "kinetic_energy_and_motion": "Hf 100%; bends Hf₆N groups"}, {"frequency_cm-1": 117, "symmetry": "A1g", "kinetic_energy_and_motion": "Hf 100%; bends Hf₆N groups"}, {"frequency_cm-1": 133, "symmetry": "Eg", "kinetic_energy_and_motion": "Hf 100%; stretches Hf–N antisymmetrically"}, {"frequency_cm-1": 192, "symmetry": "A1g", "kinetic_energy_and_motion": "Hf 100%; stretches Hf–N symmetrically"}], "optical_modes_by_where_symmetry_allows_them": {"Raman": "2A1g + 3Eg", "infrared": "2A2u + 3Eu", "neither Raman nor infrared": "A1u + A2g"}}, "ground_state": {"method": "r²SCAN", "program": "dft", "energy_above_hull_meV_per_atom": 11, "magnetic_order": "none"}, "notes_on_the_results": {"notes": ["In r²SCAN the crystal has no gap, so any laser would be in resonance.", "A separate calculation of its harmonic spectrum, by frozen waves, found no imaginary mode at its own wavevectors.", "The remaining notes are on the crystal's structure and ground state.", "The crystal lies 11 meV per atom above another structure of this formula, one from OQMD in space group P-31c."]}, "run_times": {"this_property": ["r²SCAN DFPT Γ-point phonons with their ground state (7 atoms, 768 k-points): 42 min on 16 vCPUs (Intel Xeon)."]}}